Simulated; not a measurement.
{"material": "amorphous SiO₂/largely crystalline HfO₂ with an oxide layer of 50% Lu and 50% Mo", "family": "dipole layers between amorphous silica and largely crystalline hafnia", "design": {"dopant": "Lu", "codopant": "Mo", "share": 50}, "added_cations_1e14_per_cm2": {"Lu": 3.63, "Mo": 3.63}, "method": "Learned potentials made this structure. NEP89 quenched the two films, and PET-MAD relaxed them, and then, with every mass set to 25 u, melted the middle of the stack at 5000 K, held it at 3200 K for 4.5 ps, cooled it to 1400 K in 9 ps and then to 100 K, and relaxed it. r²SCAN at 500 eV (PAW, Γ point, dipole correction) then relaxed it for up to 12 steps, towards 0.12 eV/Å. Atoms tagged 0 stayed where the potentials put them, and those tagged 2 moved as one body. The undoped stacks' and crystalline oxides' values were calculated beforehand in the DFT code, with the same PAW files. A threshold shift is the vacuum step of a blank, which is the same stack with a layer of HfO₂, less this stack's.", "check_against_measurements": "This method missed its check: for six elements, differences between mean shifts were 0.32 V off, where 0.25 was allowed and predicting no change gives 0.44. That supports a large change's direction, and not its size. The other quantities are unchecked. No measured shift was compared for Lu. No measured shift was compared for Mo.", "limits": "There is no silicon channel, gate metal or fixed charge, and the layer was put at the interface by hand. The potentials have no explicit long-range electrostatics. PET-MAD's energies favour large dipoles more than r²SCAN's do, so it probably exaggerates differences between layers. The slab's free faces can set its gap. The melt's height is fixed by an assumed volume for each oxide, which the added thickness mostly repeats.", "note": "This is one small glass. Its step scatters from glass to glass by 0.6 to 1.2 V, depending on the layer, so only the mean of many is a prediction. A state's shares are as the DFT code divides it among the atoms, and another division would give other shares.", "zero_of_the_shifts": "The blank only adds HfO₂ to HfO₂, which should shift nothing, yet its vacuum step lies 0.26 ± 0.05 V from that of the stack with no layer, for an unknown cause. So the zero of these shifts is unsure by about that much, and those from the blank were mostly more negative than the measured ones. This layer's mean shift is negative from the blank and positive from the stack with no layer, so the calculation doesn't show which way it moves a threshold.", "threshold_shift_of_all_cells_V": {"mean": -0.122, "standard_error": 0.081, "cells": 127, "mean_from_the_stack_with_no_layer": 0.147}, "r2SCAN": {"vacuum_step_hafnia_less_silica_eV": -1.834, "slab_gap_eV": 1.634, "highest_filled_state_shares": {"Si": 0.01, "O": 0.82, "Hf": 0.01, "Lu": 0.16, "Mo": 0.0}, "lowest_empty_state_shares": {"Si": 0.0, "O": 0.36, "Hf": 0.04, "Lu": 0.01, "Mo": 0.59}, "threshold_shift_V": 0.43, "largest_force_left_eV_per_angstrom": 0.069, "dopants": {"Lu": {"effective_coordination_number": 4.96, "oxygen_bond_angstrom": 2.191, "share_of_its_oxygens_on_Si": 0.29, "share_of_its_oxygens_on_Hf": 0.57}, "Mo": {"effective_coordination_number": 4.16, "oxygen_bond_angstrom": 1.813, "share_of_its_oxygens_on_Si": 0.05, "share_of_its_oxygens_on_Hf": 0.63}}, "Si_O_Si_bridges": 45, "oxygens_on_one_Si": 6, "O_O_bonds": 0}, "structure_from_the_learned_potentials": {"cell_angstrom": [10.5, 10.5, 30.0], "elements": "Si O Si O O Si Si O Si O O O O Si O Si O O O O Si O Si O O Si Si Si O O O O Si O O Si O O O Si O O O Si O Si O O O O O O O Si Si O O O O O O O Si Si Si O Si O O Si O O O Hf O O O Hf Hf O Hf O O O O O O O O O O Hf O O O Hf O O O Hf O O O O O Hf O O O Hf O Hf O Hf Hf O Hf O O O O O Hf Hf O Hf Hf O O O Hf O Hf Hf O O Hf O O O Hf O Hf Hf O O O O Lu O O O O O O O O Mo Lu O O O Lu O Mo O Lu O Mo Mo", "tags": "00001100011011111111101000011110101011010100110101001100111000000000110012211121221212212221111111212211222122122122121112221111221221122122211111111111111111111111111111", "positions_angstrom": [[4.75, 7.036, 8.726], [2.42, 5.132, 5.98], [0.911, 1.338, 6.245], [9.968, 1.146, 5.476], [8.305, 1.277, 12.053], [7.291, 5.616, 9.418], [4.015, 5.354, 6.358], [6.361, 6.863, 8.936], [9.177, 10.267, 5.909], [10.246, 8.06, 9.972], [5.866, 0.274, 11.871], [8.077, 5.046, 8.079], [1.778, 3.819, 13.114], [4.355, 0.51, 11.26], [6.171, 4.62, 9.99], [0.164, 8.328, 11.538], [3.613, 4.259, 10.08], [5.305, 3.383, 16.98], [4.577, 0.867, 9.642], [2.143, 8.841, 9.361], [2.137, 4.677, 9.473], [4.184, 5.686, 7.967], [2.951, 8.379, 10.693], [8.884, 2.545, 8.191], [4.571, 6.675, 5.57], [6.017, 2.934, 6.333], [1.333, 4.062, 6.574], [6.861, 1.43, 11.344], [1.74, 7.918, 11.706], [8.033, 5.998, 13.532], [3.666, 9.578, 11.418], [9.097, 10.41, 7.549], [0.6, 3.58, 11.978], [2.568, 8.235, 5.589], [3.545, 1.594, 12.109], [8.727, 3.839, 7.218], [10.265, 9.828, 12.047], [7.122, 1.239, 9.746], [7.56, 3.459, 6.129], [8.886, 5.849, 12.204], [10.188, 4.301, 6.581], [5.91, 2.764, 11.567], [1.618, 2.688, 5.739], [0.97, 7.788, 8.942], [1.593, 6.249, 9.196], [9.792, 0.821, 11.553], [4.386, 8.223, 7.666], [0.272, 1.998, 12.042], [6.209, 0.022, 7.585], [9.83, 0.724, 9.952], [0.701, 8.116, 7.407], [10.209, 9.089, 5.389], [1.106, 4.04, 10.541], [1.448, 3.918, 14.721], [6.171, 10.5, 5.955], [0.667, 1.459, 7.845], [8.276, 5.945, 10.682], [4.599, 4.637, 12.443], [4.056, 7.288, 10.177], [5.818, 1.536, 5.494], [7.659, 10.104, 5.379], [1.819, 3.884, 8.096], [4.148, 8.184, 6.043], [5.887, 1.155, 8.695], [1.2, 8.951, 6.103], [4.926, 4.071, 5.941], [9.696, 1.158, 8.435], [5.078, 9.391, 5.454], [9.825, 4.521, 12.299], [5.009, 4.131, 10.986], [1.77, 10.483, 6.115], [5.759, 2.565, 7.904], [2.38, 7.776, 21.001], [4.133, 2.473, 24.196], [0.132, 9.477, 22.608], [4.364, 2.251, 18.92], [2.847, 3.315, 15.36], [3.071, 9.593, 20.48], [6.799, 7.723, 23.094], [9.494, 5.638, 18.733], [4.135, 5.972, 24.195], [2.99, 0.724, 24.618], [7.045, 0.723, 20.985], [5.432, 7.722, 24.566], [6.992, 2.432, 19.034], [0.135, 5.975, 22.608], [5.383, 9.476, 22.61], [4.265, 0.737, 20.851], [0.18, 4.223, 24.563], [7.909, 2.473, 22.805], [7.911, 5.974, 22.803], [0.481, 4.275, 19.285], [7.278, 9.52, 19.053], [9.984, 9.53, 18.914], [1.752, 4.207, 20.958], [2.983, 5.863, 20.431], [1.894, 2.447, 19.13], [1.743, 0.669, 20.976], [8.239, 4.224, 24.616], [8.369, 5.861, 20.494], [5.38, 2.475, 22.609], [2.991, 7.724, 24.617], [3.016, 7.861, 14.511], [7.055, 7.794, 20.905], [0.13, 2.472, 22.605], [9.384, 2.472, 24.193], [2.988, 4.224, 24.621], [3.913, 6.014, 16.242], [5.43, 4.222, 24.565], [9.387, 9.472, 24.196], [6.016, 0.704, 17.222], [9.384, 5.972, 24.193], [0.183, 0.724, 24.565], [3.044, 3.218, 17.504], [1.548, 4.224, 23.092], [2.661, 9.474, 22.806], [0.509, 0.794, 19.315], [5.383, 5.973, 22.608], [1.388, 6.145, 19.189], [9.516, 7.604, 20.394], [9.515, 4.171, 20.754], [8.241, 0.725, 24.62], [4.135, 9.474, 24.195], [6.798, 0.724, 23.095], [4.269, 4.227, 20.84], [8.601, 9.445, 20.59], [9.757, 2.614, 16.683], [9.51, 0.772, 20.713], [2.658, 2.474, 22.807], [2.662, 5.972, 22.806], [3.263, 2.507, 20.692], [5.431, 0.725, 24.567], [1.547, 0.723, 23.091], [10.406, 7.463, 18.497], [0.612, 0.947, 17.14], [7.91, 9.474, 22.812], [1.549, 7.724, 23.092], [4.795, 9.299, 19.399], [8.24, 7.721, 24.62], [0.182, 7.725, 24.564], [6.797, 4.224, 23.092], [7.048, 4.214, 20.957], [5.764, 0.708, 19.377], [8.338, 2.495, 20.53], [9.302, 7.769, 16.868], [8.382, 1.139, 16.426], [6.161, 7.966, 17.415], [0.985, 3.841, 17.305], [9.007, 7.518, 14.668], [9.843, 7.259, 12.457], [9.75, 2.493, 18.831], [2.08, 9.959, 18.713], [7.743, 8.973, 14.871], [6.941, 6.056, 19.044], [4.58, 6.819, 19.577], [7.963, 3.564, 16.495], [0.094, 3.104, 14.96], [1.589, 9.928, 16.622], [4.222, 2.922, 13.516], [3.434, 4.743, 18.542], [6.039, 2.186, 14.724], [1.738, 7.927, 17.107], [7.81, 9.554, 16.78], [3.015, 0.06, 15.971], [6.037, 7.78, 19.124], [1.323, 5.555, 15.047], [5.646, 4.233, 19.175], [0.597, 9.407, 15.307], [2.525, 6.825, 15.738], [6.626, 2.274, 16.367]]}, "structure_after_r2SCAN": {"cell_angstrom": [10.5, 10.5, 30.0], "elements": "Si O Si O O Si Si O Si O O O O Si O Si O O O O Si O Si O O Si Si Si O O O O Si O O Si O O O Si O O O Si O Si O O O O O O O Si Si O O O O O O O Si Si Si O Si O O Si O O O Hf O O O Hf Hf O Hf O O O O O O O O O O Hf O O O Hf O O O Hf O O O O O Hf O O O Hf O Hf O Hf Hf O Hf O O O O O Hf Hf O Hf Hf O O O Hf O Hf Hf O O Hf O O O Hf O Hf Hf O O O O Lu O O O O O O O O Mo Lu O O O Lu O Mo O Lu O Mo Mo", "tags": "00001100011011111111101000011110101011010100110101001100111000000000110012211121221212212221111111212211222122122122121112221111221221122122211111111111111111111111111111", "positions_angstrom": [[4.75, 7.036, 8.726], [2.42, 5.132, 5.98], [0.911, 1.338, 6.245], [9.968, 1.146, 5.476], [8.254, 1.224, 12.058], [7.272, 5.614, 9.401], [4.015, 5.354, 6.358], [6.361, 6.863, 8.936], [9.177, 10.267, 5.909], [10.24, 8.058, 9.963], [5.795, 0.286, 11.866], [8.077, 5.046, 8.079], [1.53, 3.824, 13.137], [4.304, 0.529, 11.224], [6.14, 4.66, 10.019], [0.143, 8.306, 11.528], [3.591, 4.237, 10.074], [4.684, 3.307, 16.906], [4.558, 0.86, 9.614], [2.133, 8.848, 9.361], [2.129, 4.682, 9.465], [4.184, 5.686, 7.967], [2.936, 8.381, 10.69], [8.884, 2.545, 8.191], [4.571, 6.675, 5.57], [6.017, 2.934, 6.333], [1.333, 4.062, 6.574], [6.814, 1.417, 11.34], [1.718, 7.9, 11.689], [7.907, 6.037, 13.442], [3.611, 9.601, 11.42], [9.097, 10.41, 7.549], [0.457, 3.579, 11.9], [2.568, 8.235, 5.589], [3.453, 1.631, 12.018], [8.727, 3.839, 7.218], [10.228, 9.805, 12.045], [7.11, 1.205, 9.752], [7.56, 3.459, 6.129], [8.814, 5.873, 12.158], [10.188, 4.301, 6.581], [5.896, 2.76, 11.495], [1.618, 2.688, 5.739], [0.97, 7.788, 8.942], [1.599, 6.254, 9.192], [9.733, 0.784, 11.534], [4.386, 8.223, 7.666], [0.2, 1.99, 11.984], [6.209, 0.022, 7.585], [9.797, 0.689, 9.942], [0.701, 8.116, 7.407], [10.209, 9.089, 5.389], [1.066, 4.068, 10.525], [0.957, 3.834, 14.695], [6.171, 10.5, 5.955], [0.667, 1.459, 7.845], [8.267, 5.992, 10.63], [4.504, 4.589, 12.438], [4.052, 7.3, 10.177], [5.818, 1.536, 5.494], [7.659, 10.104, 5.379], [1.819, 3.884, 8.096], [4.148, 8.184, 6.043], [5.887, 1.155, 8.695], [1.2, 8.951, 6.103], [4.926, 4.071, 5.941], [9.696, 1.158, 8.435], [5.078, 9.391, 5.454], [9.672, 4.49, 12.228], [4.984, 4.099, 10.988], [1.77, 10.483, 6.115], [5.759, 2.565, 7.904], [1.67, 7.674, 20.859], [3.375, 2.37, 24.057], [-0.625, 9.374, 22.468], [3.696, 2.148, 18.827], [2.316, 3.201, 15.37], [2.38, 9.494, 20.373], [6.041, 7.62, 22.954], [8.807, 5.56, 18.619], [3.378, 5.869, 24.056], [2.232, 0.621, 24.478], [6.33, 0.62, 20.844], [4.674, 7.619, 24.426], [6.315, 2.327, 18.878], [-0.623, 5.872, 22.468], [4.626, 9.373, 22.47], [3.568, 0.63, 20.728], [-0.578, 4.12, 24.423], [7.151, 2.37, 22.665], [7.154, 5.87, 22.663], [-0.216, 4.172, 19.155], [6.613, 9.394, 18.927], [9.348, 9.412, 18.901], [1.044, 4.106, 20.826], [2.294, 5.765, 20.297], [1.208, 2.331, 19.041], [1.029, 0.547, 20.859], [7.482, 4.12, 24.476], [7.677, 5.758, 20.369], [4.623, 2.371, 22.47], [2.233, 7.621, 24.478], [2.409, 7.805, 14.483], [6.329, 7.696, 20.777], [-0.628, 2.369, 22.465], [8.627, 2.369, 24.053], [2.231, 4.121, 24.481], [3.437, 6.046, 16.209], [4.673, 4.119, 24.426], [8.63, 9.369, 24.056], [5.358, 0.594, 17.112], [8.626, 5.869, 24.053], [-0.575, 0.621, 24.425], [2.392, 3.068, 17.438], [0.79, 4.12, 22.952], [1.903, 9.371, 22.666], [-0.188, 0.701, 19.2], [4.626, 5.87, 22.469], [0.708, 6.027, 19.058], [8.804, 7.49, 20.31], [8.809, 4.065, 20.622], [7.484, 0.622, 24.48], [3.377, 9.371, 24.055], [6.04, 0.62, 22.955], [3.567, 4.13, 20.711], [7.915, 9.349, 20.489], [9.155, 2.508, 16.511], [8.802, 0.697, 20.59], [1.9, 2.371, 22.667], [1.904, 5.869, 22.666], [2.579, 2.405, 20.599], [4.673, 0.622, 24.427], [0.79, 0.62, 22.951], [9.744, 7.376, 18.42], [-0.075, 0.808, 17.017], [7.152, 9.371, 22.672], [0.792, 7.62, 22.952], [4.102, 9.182, 19.29], [7.483, 7.618, 24.48], [-0.576, 7.622, 24.424], [6.039, 4.12, 22.952], [6.334, 4.122, 20.813], [5.068, 0.589, 19.235], [7.635, 2.396, 20.382], [8.69, 7.78, 16.796], [7.739, 1.04, 16.356], [5.456, 7.914, 17.274], [0.32, 3.708, 17.196], [8.728, 7.652, 14.576], [9.806, 7.239, 12.434], [9.068, 2.394, 18.688], [1.423, 9.883, 18.593], [7.287, 8.963, 14.694], [6.271, 5.989, 18.883], [3.903, 6.7, 19.442], [7.381, 3.478, 16.4], [-0.395, 2.985, 14.812], [0.951, 9.823, 16.531], [3.78, 2.99, 13.498], [2.737, 4.639, 18.406], [5.499, 2.105, 14.677], [1.108, 7.837, 17.05], [7.066, 9.466, 16.604], [2.377, -0.002, 15.936], [5.362, 7.683, 18.987], [0.806, 5.45, 15.06], [4.953, 4.166, 19.038], [0.022, 9.264, 15.165], [1.99, 6.756, 15.721], [6.028, 2.205, 16.332]]}, "run_times": ["melt and quench of 2 cells with the learned potential PET-MAD, 64 runs (170 atoms): 2,502 to 6,261 s each on 4 vCPUs (AMD EPYC, Intel Xeon).", "r²SCAN relaxation, 128 runs (170 atoms): 121 to 1,230 s each on 16 vCPUs (AMD EPYC, Intel Xeon).", "HSE06 single point, 4 runs (170 atoms): 420 to 879 s each on 16 vCPUs (AMD EPYC)."]}